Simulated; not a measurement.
{"formula": "As2Te2Se", "space_group": "R-3m", "property": "orbital make-up of the electronic states", "method": {"name": "r²SCAN+rVV10, with Löwdin's projections of the states", "program": "our DFT code", "known_error": "In our tests on 61 crystals, our DFT code and VASP agreed within 0.05 eV on a centre and 1 point on a share nine times in ten, but another choice of orbitals often changes a share by 10 to 60% of itself, and typically moves a centre by 0.1 eV, or by 0.3 for an early metal's d and 0.7 for a metal's p."}, "notes": ["Our DFT code projects the states on free atoms' orbitals, made orthogonal by Löwdin's method, and our own script averages over energy, so counts and shares are approximate.", "A shell's centre is the mean energy of the middle 80% of its filled states, over all its element's atoms, and its marks are the means around their 10% and 90% points. Its count includes its share of the bonds, so a formally empty shell has one too.", "Energies are from the valence-band top, and states are counted down to −17 eV. A shell may have gaps between its marks, so its centre is a mean and needn't be a level. Weight in a distant band can pull a mark far out, and the centre too.", "The shares of the highest filled and the lowest empty state are means over any states that are degenerate with them. Those within 0.3 eV can differ, since a flatter band nearby can outweigh that state.", "The rest of the states lies in shells that aren't named, such as most elements' outer s, or in no orbital, as between the atoms.", "These states are calculated without spin–orbit coupling, which would split Se 4p and Te 5p.", "The remaining notes are on the crystal's structure and ground state.", "Without spin–orbit coupling, a narrow gap in r²SCAN+rVV10 of a compound of Sb, Te, Hg or Tl can be too wide as well as too narrow.", "With spin–orbit coupling a gap in r²SCAN+rVV10 is usually too narrow, so it needn't be nearer the real one than the gap without."], "structure": {"cell": {"a": 3.954, "c": 29.546}, "sites": [["As", "6c", 0, 0, 0.3898], ["Te", "6c", 0, 0, 0.2221], ["Se", "3a", 0, 0, 0]], "relaxed_in": "r²SCAN+rVV10", "starting_structure": "a calculated one, made by putting other elements into a structure from the Materials Project or the Crystallography Open Database and relaxing it with the learned potential PET-OMat"}, "values": {"filled_shells": {"As 4s": {"electrons_per_atom": 1.9, "centre_eV": -10.54, "lower_mark_eV": -13.9, "upper_mark_eV": -2.7}, "As 4p": {"electrons_per_atom": 2.9, "centre_eV": null, "lower_mark_eV": null, "upper_mark_eV": -2.1}, "Te 5s": {"electrons_per_atom": 1.9, "centre_eV": -11.12, "lower_mark_eV": -13.2, "upper_mark_eV": -7.0}, "Te 5p": {"electrons_per_atom": 4.1, "centre_eV": -2.76, "lower_mark_eV": -6.5, "upper_mark_eV": -0.7}, "Se 4p": {"electrons_per_atom": 4.4, "centre_eV": -2.91, "lower_mark_eV": -6.9, "upper_mark_eV": -0.7}}, "shares_within_0.3_eV_of_the_valence_band_top_percent": {"Te 5p": 50, "Se 4p": 26, "As 4s": 14, "As 4p": 7, "Te 5s": 1, "the rest": 2}, "shares_within_0.3_eV_of_the_conduction_band_bottom_percent": {"As 4p": 52, "Te 5p": 33, "Te 5s": 6, "As 4s": 2, "Se 4p": 2, "the rest": 6}, "shares_of_the_highest_filled_state_percent": {"Te 5p": 52, "Se 4p": 26, "As 4s": 15, "As 4p": 4, "Te 5s": 1, "the rest": 2}, "shares_of_the_lowest_empty_state_percent": {"As 4p": 59, "Te 5p": 14, "Te 5s": 13, "As 4s": 4, "the rest": 11}}, "ground_state": {"method": "r²SCAN+rVV10", "program": "our DFT code", "energy_above_hull_meV_per_atom": 1, "magnetic_order": "none"}, "notes_on_the_results": {"notes": ["Part of As 4p lies far down, among the s bands, which pull its lower mark down to −10.0 eV, and can pull its centre too, which comes out at −4.23 eV, so neither is given as a value."]}, "run_times": {"this_property": ["Our DFT code, r²SCAN+rVV10 single point with density of states (5 atoms, 9×9×9 k-mesh, 16×16×16 k-mesh for the density of states): 8 s on 16 vCPUs (AMD EPYC)."]}}